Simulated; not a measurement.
{"what": "Modifying a surface, as before an etch: added H, on bare Al(100)", "coverage": "16 H atoms in the cell, which is 12.6 per nm², or 1 for each (1×1) cell of the unreconstructed face", "series": "The coverage changes, through 1, 4, 8, 12, 16, 24 and 32 in the cell.", "method": "Plane-wave PAW DFT in our DFT code, with a smooth cutoff centred on 570 eV, a Γ-centred 3×3 mesh, a dipole correction, and Gaussian smearing of 0.2 eV, extrapolated to zero. Slabs and gases were relaxed in r²SCAN+rVV10. RPBE and rev-vdW-DF2 are single points on the r²SCAN+rVV10 structures and lattice, and of those only rev-vdW-DF2 has dispersion. The cell keeps the untreated lattice, so a modified layer can be strained. Energies have no zero-point, thermal or spin–orbit terms, and none is a barrier. Each slab's energy had a search for lower electronic states, spin-polarised ones included. Each gas is the lowest of a few shapes, in each functional's own lowest spin, which needn't be the measured ground state.", "starting_surface": "Al₈₀, over 127.3 Å². The slab was cut from the bulk crystal, with 5 atomic layers. The lowest 2 are held at the bulk's places.", "search": "Basin hopping with short anneals, on the learned potentials PET-MAD-XS and PET-MAD-S (1.6), which have no spin, tried 43,668 structures, with the added atoms on the surface, in its bonds and beneath it. The lowest structures with other added elements were also tried here, first on a learned potential. The surface's own atoms could move, but none was added or lost. A structure didn't count if a molecule had come off (but for a hydride that hydrogen bonds hold), if two like added atoms had bonded, if one lay among the held atoms, or if it stood over 6 Å above the starting top. DFT calculated 16 of them and relaxed 12, with PET-MAD-S choosing the optimiser's steps. DFT ranked them without spin, apart from the few that had a search for lower states. The lowest in this cell needn't be the real surface's form, nor one that it can reach.", "known_errors": "This kind's check against measurements passed for structures, and missed for energies and levels. In r²SCAN+rVV10, 25 bond lengths of adatoms on metals, Si and Ge were off by a mean 1.3% (0.03 Å), and the commonest site was right in all 30 layers, though for I on Ni(100) the lowest structure was a rebuilt one, and not the measured overlayer. It overbound H, O, Cl and I on metals by a mean 12% of the bond to the free atom (0.41 eV in 14 cases, against a mark of 8%), and by 28% in the four with a halogen. On those 14, rev-vdW-DF2 erred by 12% and RPBE by 5%. They take the lowest calculated coverage, which can be below the measured one. In r²SCAN+rVV10, eight changes of a work function, ionisation energy or electron affinity were off by a mean 38% (0.51 eV, against a mark of 25%), and 11 of 12 measured signs were right. The largest error was 87% (2.6 eV), for O on diamond, where the search found a rebuilt layer that the real surface needn't have. Against nine measured enthalpies of reactions among main-group gases, the bare electronic energies were off by a mean 2% (0.16 eV) in r²SCAN+rVV10, 8% in RPBE, 5% in rev-vdW-DF2 and 2% in HSE06. Against four of tungsten's fluorides, which also lack spin–orbit coupling, r²SCAN+rVV10 overbound by a mean 7% (0.9 eV). Removal energies haven't been checked against measurements, and aren't etch rates. They can jump by several eV between coverages, with how well the hole heals. Of about 1,600 whose remaining atoms another calculation also reached, a fifth were over 10% lower with the rest in its lowest known form. RPBE's removal energies can be far below the others'. In one test each on Si, TiN and HfO₂, relaxing the slabs in RPBE at its own volume raised them by 1, 5 and 19% (up to 0.65 eV), which closed under a fifth of that difference. A second search, twice as hard and from another seed, ended over 0.05 eV a cell above or below the first in 3 of 78 plain overlayers, and in 33 of 76 rebuilt layers. Those 33 differed by a median 3% of the mean reaction energy (0.04 eV), and four by over 10%. On the same structures and one k-point, VASP differed from our DFT code by a mean 0.7% in both 173 reaction energies (0.01 eV) and 100 removal energies (0.03 eV).", "lowest_structure_in_r²SCAN+rVV10": "The added atoms lie on the surface, and break none of its back bonds.", "reaction_energies_eV (negative is downhill)": [{"reaction": "1/2 H₂(g) → H(surface)", "mean_from_the_starting_surface": {"r²SCAN+rVV10": -0.06, "RPBE": 0.14, "rev-vdW-DF2": 0.01}, "methods_on_its_sign": "they disagree", "mean_from_12_to_16_in_the_cell": {"r²SCAN+rVV10": -0.08, "RPBE": 0.12, "rev-vdW-DF2": -0.02}}, {"reaction": "H(g) → H(surface)", "mean_from_the_starting_surface": {"r²SCAN+rVV10": -2.39, "RPBE": -2.15, "rev-vdW-DF2": -2.42}, "methods_on_its_sign": "they agree"}], "taking_off_an_atom": {"about": "The energy to take one atom of the surface into the gas, alone or with ligands from within 5 Å. PET-MAD-S ranked up to 12 unlike atoms that have enough within that reach, mostly with only their own and the nearest others, and DFT relaxed what the easiest of those left behind. That had no further search, so each value is an upper bound on its reaction's energy in this cell. A lone atom was taken from a modified site. Bonds and moves are net changes, since a like atom can drop into the hole. Only these products were tried.", "from_this_surface": [{"leaves_as": "Al(g)", "its_unpaired_electrons_in_r²SCAN+rVV10": 1, "energy_eV": {"r²SCAN+rVV10": 4.49, "RPBE": 3.74, "rev-vdW-DF2": 3.99}, "methods_on_the_sign": "they agree", "bonds_cut": {"Al–Al": 8, "Al–H": 3}, "net_bonds_gained_by_the_rest": {"Al–H": 2}, "atoms_tried": 2, "largest_move_of_the_rest_Å": 1.44}, {"leaves_as": "AlH₃(g)", "its_unpaired_electrons_in_r²SCAN+rVV10": 0, "energy_eV": {"r²SCAN+rVV10": 2.04, "RPBE": 1.08, "rev-vdW-DF2": 1.62}, "methods_on_the_sign": "they agree", "bonds_cut": {"Al–Al": 8, "Al–H": 4}, "its_ligands": "It had 2 of its 3 ligands, and took 1 from other atoms.", "atoms_tried": 3, "largest_move_of_the_rest_Å": 0.45}], "from_the_starting_surface": [{"leaves_as": "Al(g)", "its_unpaired_electrons_in_r²SCAN+rVV10": 1, "energy_eV": {"r²SCAN+rVV10": 4.15, "RPBE": 3.53, "rev-vdW-DF2": 3.69}, "methods_on_the_sign": "they agree", "bonds_cut": {"Al–Al": 8}, "atoms_tried": 1, "largest_move_of_the_rest_Å": 0.09}]}, "the_modified_layer": {"about": "All in r²SCAN+rVV10, as means over each group. For the surface's own atoms, two numbers are the values before and after the modification. Bonds are judged by distance. A back bond joins two of the starting surface's atoms, other than H and terminal groups, and counts as broken once it's 25% longer or another atom has gone into it. ICOHP (more negative for a stronger covalent bond, and not a bond energy) and the bond order ICOBI come from our DFT code's own, still provisional projection, and compare only between bonds of the same elements. Bader's charges are left out where their basins are in doubt. Löwdin's depend on the projection, and show only trends.", "added_atoms": [{"atoms": "16 H, bonded to 2 Al", "height_over_those_Å": 1.01, "Bader_charge_e": -0.85, "Löwdin_charge_e": -0.14, "H–Al": {"length_Å": 1.748, "range_Å": [1.7, 1.8], "ICOHP_eV": -3.18, "ICOBI": 0.39}}], "lowest_and_highest_added_atom_over_the_starting_top_Å": [0.92, 1.0], "mean_distance_to_the_nearest_like_added_atom_Å": {"H": 2.32}, "the_surface's_atoms": [{"atoms": "4 Al, bonded to 2 H of the added atoms", "rise_Å": -0.24, "Bader_charge_e": [0.0, 0.87], "change_of_Löwdin_charge_e": 0.18, "back_bonds_an_atom": {"before": 8.0, "kept": 8.0}, "kept_back_bonds": {"to": "Al", "length_Å": [2.839, 2.79], "ICOHP_eV": [-2.06, -1.78], "ICOBI": [0.32, 0.248]}}, {"atoms": "8 Al, bonded to 3 H of the added atoms", "rise_Å": 0.01, "Bader_charge_e": [0.0, 1.41], "change_of_Löwdin_charge_e": 0.32, "back_bonds_an_atom": {"before": 8.0, "kept": 8.0}, "kept_back_bonds": {"to": "Al", "length_Å": [2.839, 2.859], "ICOHP_eV": [-2.06, -1.5], "ICOBI": [0.32, 0.219]}}], "broken_back_bonds_in_the_cell": 0}, "levels_eV": {"work_function_before_and_after": {"r²SCAN+rVV10": [4.42, 4.25], "RPBE": [4.24, 4.11], "rev-vdW-DF2": [4.44, 4.34]}, "its_change": {"r²SCAN+rVV10": -0.17, "RPBE": -0.13, "rev-vdW-DF2": -0.1}}, "other_structures": {"others_that_r²SCAN+rVV10_relaxed_to_within_0.01_to_0.2_eV_a_cell": 3, "some_with_other_sites_or_bonds (which needn't be the next lowest)": [{"r²SCAN+rVV10_energy_above_this_one_eV_a_cell": 0.29, "added_atoms": "15 H bonded to 2 Al; 1 H bonded to 1 Al. Broken bonds of the surface's own: 8."}]}, "structure": {"about": "Relaxed in r²SCAN+rVV10, in Cartesian Å, and without its 48 deepest atoms.", "cell": [[11.281, 0.0, 0.0], [0.0, 11.281, 0.0], [0.0, 0.0, 27.0]], "added": ["H 5.64 9.61 11.06", "H 0.00 4.50 11.06", "H 0.00 9.61 11.06", "H 2.82 9.61 11.06", "H 8.46 4.50 11.06", "H 5.64 4.50 11.06", "H 8.46 9.61 11.06", "H 2.82 4.50 11.06", "H 1.41 0.17 10.98", "H 7.05 0.17 10.98", "H 7.05 2.65 10.98", "H 9.87 0.17 10.98", "H 4.23 0.17 10.98", "H 4.23 2.66 10.98", "H 9.87 2.66 10.98", "H 1.41 2.66 10.98"], "others": ["Al 1.41 9.90 10.07", "Al 4.23 4.21 10.07", "Al 7.05 9.90 10.07", "Al 9.87 9.90 10.07", "Al 4.23 9.90 10.07", "Al 7.05 4.20 10.07", "Al 9.87 4.21 10.07", "Al 1.41 4.21 10.07", "Al 7.05 7.05 9.93", "Al 9.87 7.05 9.93", "Al 1.41 7.05 9.93", "Al 4.23 7.05 9.93", "Al 7.05 1.41 9.82", "Al 9.87 1.41 9.82", "Al 1.41 1.41 9.82", "Al 4.23 1.41 9.82", "Al 5.64 5.66 7.96", "Al 8.46 5.66 7.96", "Al 11.28 5.66 7.96", "Al 8.46 8.45 7.96", "Al 11.28 8.45 7.96", "Al 2.82 5.66 7.96", "Al 2.82 8.45 7.96", "Al 5.64 8.45 7.96", "Al 11.28 11.22 7.95", "Al 2.82 11.22 7.95", "Al 5.64 11.22 7.95", "Al 8.46 11.22 7.95", "Al 5.64 2.88 7.95", "Al 2.82 2.88 7.95", "Al 8.46 2.88 7.95", "Al 0.00 2.88 7.95"]}, "run_times": ["r²SCAN+rVV10 relaxation of the starting surface in our DFT code, with other functionals' single points (80 atoms): 483 s on 16 vCPUs (AMD EPYC).", "r²SCAN+rVV10 relaxations of a gas in our DFT code, with other functionals' single points, 4 runs (1 to 4 atoms): 29 to 1,029 s each on 8 vCPUs (AMD EPYC).", "relaxations with the treatment undone, on the learned potential PET-MAD-S (1.6): 37 s on 32 vCPUs (AMD EPYC 9755).", "r²SCAN+rVV10 relaxations of the surfaces that products leave behind, in our DFT code, with other functionals' single points, 2 runs (79 to 92 atoms): 446 to 1,778 s each on 32 vCPUs (Intel Xeon).", "basin hopping on the learned potentials PET-MAD-XS and PET-MAD-S (1.6), 2 runs (96 atoms): 2,369 to 2,721 s each on 16 vCPUs (AMD EPYC, Intel Xeon).", "r²SCAN+rVV10 relaxations of a coverage's candidates in our DFT code, with other functionals' single points (96 atoms): 2,559 s on 32 vCPUs (Intel Xeon).", "relaxations with a learned potential, and not DFT (96 atoms): 1 s on one shared H100."]}